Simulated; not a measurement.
{"series": "CH2C(OH)CHCO*, on the clean faces of conductors", "what_changes": "the face", "about": "These values are gathered from the members' own records, and the series may have further members that aren't given here. A pair of members is compared in the methods that have both. The methods disagree on it if two put it in opposite orders, each by more than any stated margin, and it's otherwise too close to tell if one is within that margin. Signs are counted likewise. A percentage is null where the mean size is within the margin. Agreement between methods doesn't show that they're right.", "quantities": [{"quantity": "the energy of CH2C(OH)CHCO(g) → CH2C(OH)CHCO*, in eV", "methods_and_checks": ["Plane-wave PAW DFT. rev-vdW-DF2 made the structures and vibrations, from starts that learned potentials proposed, and r²SCAN+rVV10, optB88-vdW and RPBE are single points on those structures. optB88-vdW is close kin to rev-vdW-DF2, so their agreement shows little, and RPBE has no dispersion, so it binds large fragments too weakly. A star marks what is adsorbed. Each fragment is alone in its cell on a clean face, where a film that grows is crowded and rough. Energies are electronic, with no zero-point energy unless they say so. Against 9 binding energies of H, O and small molecules on Ru, Rh and Ir, derived from measurements, the mean absolute error was 0.33 eV (29% of the mean size) in rev-vdW-DF2, 0.49 (43%) in r²SCAN+rVV10, 0.33 (29%) in optB88-vdW and 0.29 (25%) in RPBE. In rev-vdW-DF2, all of them were too strong. RPBE's error is mostly that of NH₃ and two alkanes, which it binds too weakly or not at all. In rev-vdW-DF2, 7 differences between them of over 0.2 eV (0.61 on average) were 25% off, and 100% had the right sign. So rev-vdW-DF2 missed our pass mark (0.2 eV and 25%, with differences under 50% off and 85% right in sign). Trends between faces are barely tested. No measured case had a halogen, a precursor or a large ligand, or was on Mo or a compound."], "members": [{"member": "Ni(111)", "rev-vdW-DF2": -2.46, "r²SCAN+rVV10": -2.78, "optB88-vdW": -2.32, "RPBE": -0.75}, {"member": "Pt(111)", "rev-vdW-DF2": -2.92, "r²SCAN+rVV10": -3.37, "optB88-vdW": -2.82, "RPBE": -1.42}, {"member": "Rh(100)", "rev-vdW-DF2": -3.48, "r²SCAN+rVV10": -4.05, "optB88-vdW": -3.36, "RPBE": -1.68}, {"member": "Rh(111)", "rev-vdW-DF2": -3.07, "r²SCAN+rVV10": -3.59, "optB88-vdW": -2.94, "RPBE": -1.31}, {"member": "Ru(0001)", "rev-vdW-DF2": -3.54, "r²SCAN+rVV10": -4.0, "optB88-vdW": -3.37, "RPBE": -1.74}], "agreement": {"margin": 0.05, "all methods but RPBE": {"on_each_member's_sign": {"agree": 5, "disagree": 0}, "on_each_pair's_order": {"agree": 9, "disagree": 0, "too_close_to_tell": 1}}, "all methods": {"on_each_member's_sign": {"agree": 5, "disagree": 0}, "on_each_pair's_order": {"agree": 8, "disagree": 1, "too_close_to_tell": 1}}, "r²SCAN+rVV10 against rev-vdW-DF2": {"on_each_member's_sign": {"agree": 5, "disagree": 0}, "on_each_pair's_order": {"agree": 9, "disagree": 0, "too_close_to_tell": 1}, "mean_difference": -0.464, "mean_absolute_difference_as_percent_of_the_mean_size": 15.0, "mean_absolute_difference_in_changes_between_members_as_percent_of_their_mean_size": 21.0}, "optB88-vdW against rev-vdW-DF2": {"on_each_member's_sign": {"agree": 5, "disagree": 0}, "on_each_pair's_order": {"agree": 9, "disagree": 0, "too_close_to_tell": 1}, "mean_difference": 0.132, "mean_absolute_difference_as_percent_of_the_mean_size": 4.3, "mean_absolute_difference_in_changes_between_members_as_percent_of_their_mean_size": 5.9}, "RPBE against rev-vdW-DF2": {"on_each_member's_sign": {"agree": 5, "disagree": 0}, "on_each_pair's_order": {"agree": 9, "disagree": 1}, "mean_difference": 1.71, "mean_absolute_difference_as_percent_of_the_mean_size": 55.4, "mean_absolute_difference_in_changes_between_members_as_percent_of_their_mean_size": 25.4}}}]}